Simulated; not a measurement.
{"formula": "Ba2GeP2", "space_group": "P2_1/c", "property": "Seebeck coefficient against doping and temperature", "of": {"carriers": "electrons"}, "method": {"name": "Boltzmann equation at a constant relaxation time, on HSE06's bands with spin–orbit coupling, as our own script fitted them to its levels and r²SCAN's", "program": "The DFT code and BoltzTraP2 26.3.1", "known_error": "In our tests on 16 doped crystals with gaps under 1 eV in r²SCAN, it missed 66 measured coefficients by 20 μV/K in the median, and nine in ten by under 70. Our checks add no k-points between the lines that a note describes, so a value can occasionally be off by several times what they show, above all where many bands cross near an edge, as in a supercell."}, "notes": ["Each mass is that of one parabolic band with as many electrons and the same conductivity or Seebeck coefficient. Those are of the electrons alone, and count the undoped crystal's own among them.", "The values without an axis are for grains of all orientations side by side. In so low a symmetry the axes are the conductivity's principal ones, which are found anew at each doping and temperature.", "While one sign of carrier conducts, the coefficient depends on how the relaxation time changes with energy, and not on its length. The second set of values has scattering in proportion to the density of states, which in doped crystals missed measurements by more, nearly always falling short, and sometimes had the wrong sign.", "The highest power factor is sought among the dopings of 10¹⁷ to 10²¹ per cm³ that give the coefficient the carriers' own sign, and leave the Fermi level within 0.5 eV of the gap.", "Doping only moves the Fermi level in the static crystal's bands, which is crude at 10²¹ per cm³. Phonon drag and polarons are left out, and whether the crystal can be so doped or so heated isn't calculated."], "caution": "Some of these results are doubtful; see the notes after them.", "values": {"net_doping_per_cm3": [1e+18, 1e+19, 1e+20, 1e+21], "seebeck_coefficient_microvolt_per_K": {"300 K": [-505, -311, -144, -34], "600 K": [-604, -406, -216, -60], "900 K": [-521, -452, -259, -82]}, "seebeck_coefficient_with_scattering_by_density_of_states_microvolt_per_K": {"300 K": [-430, -237, -87, -22], "600 K": [-539, -343, -162, -35], "900 K": [-521, -399, -210, -48]}, "seebeck_coefficient_by_axis_microvolt_per_K": {"best conducting": {"300 K": [-514, -320, -148, -36], "600 K": [-606, -408, -216, -59], "900 K": [-539, -451, -257, -79]}, "second": {"300 K": [-502, -308, -143, -32], "600 K": [-608, -411, -222, -62], "900 K": [-607, -459, -265, -84]}, "third": {"300 K": [-474, -280, -115, -28], "600 K": [-571, -375, -188, -60], "900 K": [null, -421, -240, -93]}}, "conductivity_over_relaxation_time_1e18_per_ohm_m_s": {"300 K": [0.052, 0.51, 4.8, 34], "600 K": [0.045, 0.45, 4.3, 33], "900 K": [0.055, 0.4, 3.9, 30]}, "conductivity_over_relaxation_time_by_axis_1e18_per_ohm_m_s": {"best conducting": {"300 K": [0.083, 0.83, 8.2, 56], "600 K": [0.076, 0.75, 7.3, 54], "900 K": [0.09, 0.67, 6.5, 50]}, "second": {"300 K": [0.056, 0.55, 5.1, 41], "600 K": [0.049, 0.49, 4.7, 39], "900 K": [0.057, 0.45, 4.3, 35]}, "third": {"300 K": [0.017, 0.16, 1.3, 5.6], "600 K": [0.011, 0.11, 0.99, 5.6], "900 K": [0.017, 0.088, 0.81, 5.5]}}, "undoped_seebeck_coefficient_microvolt_per_K": {"600 K": -362, "900 K": -282}, "undoped_seebeck_coefficient_with_scattering_by_density_of_states_microvolt_per_K": {"600 K": -527, "900 K": -409}, "undoped_seebeck_coefficient_by_axis_microvolt_per_K": {"best conducting": {"600 K": -488, "900 K": -337}, "second": {"600 K": -771, "900 K": -568}, "third": {"600 K": 477, "900 K": 330}}, "undoped_conductivity_over_relaxation_time_1e18_per_ohm_m_s": {"600 K": 0.00083, "900 K": 0.032}, "undoped_conductivity_over_relaxation_time_by_axis_1e18_per_ohm_m_s": {"best conducting": {"600 K": 0.0013, "900 K": 0.051}, "second": {"600 K": 0.0007, "900 K": 0.028}, "third": {"600 K": 0.00053, "900 K": 0.018}}, "undoped_carriers_of_each_sign_per_cm3": {"600 K": 1.3e+16, "900 K": 5.7e+17}, "fermi_level_above_the_conduction_band_bottom_eV": {"300 K": [-0.08, -0.02, 0.06, 0.27], "600 K": [-0.23, -0.11, 0.02, 0.26], "900 K": [-0.38, -0.22, -0.03, 0.25]}, "conductivity_mass_in_electron_masses": {"300 K": [0.54, 0.55, 0.58, 0.82], "600 K": [0.62, 0.62, 0.65, 0.86], "900 K": [0.7, 0.7, 0.73, 0.93]}, "seebeck_mass_in_electron_masses": {"300 K": [1.1, 1.1, 1.2, 1.1], "600 K": [1.2, 1.2, 1.2, 1.0], "900 K": [1.1, 1.1, 1.1, 0.95]}, "highest_power_factor_over_relaxation_time_1e10_W_per_m_K2_s": {"300 K": 10, "600 K": 22, "900 K": 32}, "doping_at_that_power_factor_per_cm3": {"300 K": 1e+20, "600 K": 2e+20, "900 K": 3e+20}, "seebeck_coefficient_at_that_power_factor_microvolt_per_K": {"300 K": -127, "600 K": -160, "900 K": -172}, "gap_of_these_bands_eV": 0.94}, "structure": {"cell": {"a": 8.561, "b": 9.536, "c": 7.493, "beta": 105.97}, "sites": [["Ba", "4e", 0.0077, 0.1427, 0.2611], ["Ba", "4e", 0.4805, 0.6628, 0.0993], ["Ge", "4e", 0.357, 0.0296, 0.9737], ["P", "4e", 0.2369, 0.5988, 0.6582], ["P", "4e", 0.2446, 0.096, 0.6726]], "relaxed_in": "r²SCAN+rVV10", "starting_structure": "a calculated one from the Materials Project"}, "ground_state": {"method": "r²SCAN+rVV10", "program": "dft", "energy_above_hull_meV_per_atom": 0, "magnetic_order": "none"}, "notes_on_the_results": {"notes": ["The bands are r²SCAN's, corrected by a fit to HSE06's own levels at 36 k-points. Near the edges the fit misses a point that is left out of it by about 1 meV, on average.", "The bands have a gap of 0.94 eV, against a gap of 0.68 eV in r²SCAN with spin–orbit coupling. HSE06 was made self-consistent on a thin k-mesh, which can widen a narrow gap by about 0.05 eV.", "Within 0.3 eV of their bottom, the conduction bands have minima at a point near k = (0.21, 0, −0.37) (2 valleys). Here k is in the reciprocal axes of the conventional cell. Valleys with a barrier of under 15 meV between them count as one. Where two bands cross, the interpolation can make the crossing look like a valley.", "The sums count the calculated bands' states within 1.2 eV of the band edges, with BoltzTraP2's limit on the Fermi function's argument (fd._FD_XMAX) set to 60. For the second set, our script finds the mean squared velocity at each energy in bins of 0.005 meV, on up to eight randomly shifted k-meshes.", "BoltzTraP2 interpolated the bands from 930 k-points that symmetry leaves distinct, and misses further points near the edges by about 2 meV. The crystal's lattice planes lie up to 9.5 Å apart, so each k-point near a band edge was put on a line of 12 across the zone, at right angles to those planes. As a check, the sums were repeated with lines of half as many, and with a Fourier series that is smoother from one line to the next, each time with other random shifts. That changes the given tables of Seebeck coefficients and conductivities by 5% or less, with a coefficient's size taken as at least 86 μV/K and at most 500. Any that it changes by over 5%, or doesn't give, is null, as is an axis's coefficient wherever its conductivity is. So is any mass or power factor that rests on one, or itself changes by over 10%, or whose best doping isn't settled.", "The undoped crystal's own electrons and holes change the coefficient by 10 μV/K or more up to 10¹⁸ per cm³ at 900 K, and the second set's often at heavier doping and lower temperature too. Those values hang on the gap, and on giving electrons and holes the same relaxation time.", "The undoped values hang on the gap, and the coefficient above all on the assumption that electrons and holes have the same relaxation time. At 600 K they hold only for a perfect crystal, since a real one's defects can outnumber so few carriers. At 300 K so few carriers cross the gap that they aren't given.", "The remaining notes are on the crystal's structure and ground state.", "At its size, the gap in r²SCAN+rVV10 is typically 20 to 40% too narrow, by our tests, and can be under half the real one."]}, "run_times": {"this_property": ["r²SCAN single point (20 atoms, 20 k-points): 18 s on 4 vCPUs (AMD EPYC).", "r²SCAN single point (20 atoms, 72 k-points): 11 s on 16 vCPUs (AMD EPYC).", "r²SCAN single point with band energies, 4 runs (20 atoms, 40 k-points): from 14 s (bands at 48 k-points) to 28 s (bands at 103 k-points) on 16 vCPUs (AMD EPYC), summing to 83 s.", "r²SCAN+SOC single point with band energies, 8 runs (20 atoms, 36 k-points): from 23 s (bands at 5 k-points) to 1.7 min (bands at 85 k-points) on 16 vCPUs (AMD EPYC), summing to 8.8 min.", "Gaussian-process model of a hybrid's correction to the bands, 3 runs: 2 s each on 4 vCPUs (Intel Xeon), summing to 6 s.", "HSE06+SOC single point with band energies, 3 runs (20 atoms, 8 k-points, light settings): from 2.1 min (bands at 9 k-points) to 2.2 min (bands at 12 k-points) on 32 vCPUs (AMD EPYC), summing to 6.4 min.", "r²SCAN+SOC single point with band energies, 7 runs (20 atoms, 36 k-points): from 80 s to 2.1 min (both of those: bands at 74 k-points) on 16 vCPUs (Intel Xeon), summing to 12 min.", "BoltzTraP2, band interpolation and Boltzmann transport, 3 runs (20 atoms, 12 bands): from 15 s to 27 s (both of those: 930 irreducible k-points) on 4 vCPUs (AMD EPYC), summing to 62 s.", "BoltzTraP2, band interpolation and search for valleys (20 atoms, 12 bands, 413 irreducible k-points): 8 s on 4 vCPUs (AMD EPYC).", "Together these used 9.5 vCPU-hours."]}}